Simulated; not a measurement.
{"material": "I4₁/amd YSi₂(001) on I4₁md TaAs(001)", "family": "joints between two conductors", "design": {"substrate": "TaAs", "film": "YSi2", "fit": 1}, "method": "One abrupt interface between two stoichiometric slabs in vacuum, at 0 K, with the film strained to the substrate. Indices are on the axes of each space group's standard setting. Each crystal was relaxed beforehand in r²SCAN+rVV10 in VASP. The learned potential PET-MAD ranked its faces and endings, and with D3 chose the arrangement, and but for magnetic metals and some other magnets set the film's thinning and inner displacements and each slab's far face, which DFT holds as they are. On earlier builds of our DFT code (PAW, 480 eV, dipole correction), r²SCAN+rVV10 first relaxed up to 6 Å on each side of the interface, and the same atoms of each slab alone, for up to three pairs of endings. The reported pair is the one that then had the highest work of separation less the cost of its two cuts, which is the potential's less what the bare slabs gain in DFT. The (001) of TaAs is cut with its metal outermost. Wherever its bare slab's outer plane isn't yet wholly of As, the method starts that slab again with its outer bilayer slid and turned over, so that each Ta lies over an atom of As in the next bilayer, and each As over one of Ta. The film is then joined to the substrate again. PET-MAD, with D3, tries 48 placings of the two relaxed slabs as rigid bodies, and r²SCAN+rVV10 relaxes the best. That cell ends 0.58 J/m² above the first, so the first is reported. In the reported joined cell, TaAs's outer plane is still wholly of Ta. The other bare slab is the search's own, and may not be its lowest.", "check_against_measurements": {"summary": "The works were compared with published values for 30 pairs. The 6 pairs of solid elements, whose values rest on estimated surface energies, were 0.27 J/m² off (root mean square), but the 24 of a metal on a carbide, nitride or boride, mostly measured as liquid drops and then raised by 28% (the median by which the solid metals' calculated surface energies exceed their liquids' measured surface tensions), were 1.3 J/m² too high on average, and their differences hardly beat predicting none (1.15 against 1.26 J/m²). The work functions of 41 faces, nearly all of elements, were 0.31 eV off, and 0.11 eV too low on average. Works between other compounds, and the distance, are unchecked. About a fifth of the library was added after this comparison: most of its magnets, ordered alloys and semimetals, every crystal of over 24 atoms, and those with Pr, Nd or a noble gas.", "properties": {"work of separation": {"bar": "missed, with an error in a change of 1.18 J/m², against a bar of 0.45 and 1.44 for predicting no change", "least_change_taken_as_resolved": "1.45 J/m²"}, "contact potential": {"bar": "missed, with an error in a change of 0.41 eV, against a bar of 0.30 and 0.82 for predicting no change", "least_change_taken_as_resolved": "0.45 eV"}}}, "warnings": ["Nothing tests how far the two crystals would react in time, or whether this interface could be grown. Other faces, endings or oxygen contents can give very different values."], "caution": "Some of these results are doubtful; see the notes after them.", "substrate": {"formula": "TaAs", "space_group": "I4_1md", "lattice_lengths_A": [3.437, 3.437, 11.67], "face": "(001)", "cells_in_the_ending": 1, "outer_planes_before_relaxing": "Ta, As at 1.0 Å, Ta at 2.9 Å", "on_the_relaxed_bare_face": "each element's outermost atom lies at a depth of 0.0 Å for As and 1.1 Å for Ta", "bare_work_function_eV": 4.35}, "film": {"formula": "YSi2", "space_group": "I4_1/amd", "lattice_lengths_A": [3.953, 3.953, 14.593], "face": "(001)", "cells_in_the_ending": 1, "outer_planes_before_relaxing": "Si, Y at 1.2 Å, Si at 2.4 Å", "on_the_relaxed_bare_face": "each element's outermost atom lies at a depth of 0.0 Å for Si and 1.1 Å for Y", "note": "The lattice lengths are the unstrained crystal's, and the bare levels the strained film's.", "bare_work_function_eV": 4.56}, "fit": "4 cells of YSi₂(001) on 5 of TaAs(001), with [010] along [2-10], in 59.1 Å² and 88 atoms; the film is strained by −2.8% and −2.8% in the plane and +3.7% along its normal", "values": {"work_of_separation_J_per_m2": 1.62, "shortest_distance_across_A": 2.47, "contact_potential_eV": 0.21}, "standard_errors": {}, "definitions": {"work_of_separation_J_per_m2": "The energy to part the interface into two relaxed slabs, with the film still strained.", "shortest_distance_across_A": "The shortest distance between an atom of the substrate and one of the film.", "contact_potential_eV": "The film's work function less the substrate's, on the bare faces that join."}, "search": ["the learned potential PET-MAD, with D3's dispersion, relaxed 32 placings, and has a work of separation of 4.00 J/m² for this one, against its own bare slabs", "TaAs ends, before relaxing and in one cell of its face, in Ta, As at 1.0 Å, Ta at 2.9 Å", "YSi₂ ends, before relaxing and in one cell of its face, in Si, Y at 1.2 Å, Si at 2.4 Å"], "other_endings": [], "bonding": "shortest distance across 2.47 Å (Si–Ta, the film's atom first); contacts within 1.17 times their covalent radii and 0.7 Å of both atoms' shortest: Si–Ta 20.3 per nm² at 2.47–3.17 Å, Si–As 3.4 per nm² at 2.66–2.67 Å, Y–As 1.7 per nm² at 3.55 Å", "structure": {"cell_A": [[3.437, 6.875, 0.0], [-6.875, 3.437, 0.0], [0.0, 0.0, 38.4]], "symbols": "As Ta As Ta As Ta As Ta As Ta As Ta As Ta As Ta As Ta As Ta As Ta As Ta As Ta As Ta As Ta As Ta As Ta As Ta As Ta As Ta Si Y Si Si Y Si Si Y Si Si Y Si Si Y Si Si Y Si Si Y Si Si Y Si Si Y Si Si Y Si Si Y Si Si Y Si Si Y Si Si Y Si Si Y Si Si Y Si", "substrate_atoms": 40, "positions_from_the_learned_potential_A": [[-3.43, 5.15, 6.74], [-1.71, 6.86, 7.7], [-3.43, 3.44, 9.71], [-1.72, 5.15, 10.69], [-1.71, 3.44, 12.63], [0.0, 5.16, 13.6], [-1.71, 5.14, 15.57], [-0.09, 6.95, 16.42], [-3.43, 8.58, 6.74], [-5.15, 3.43, 7.7], [-3.43, 6.87, 9.71], [-1.72, 8.59, 10.69], [-1.72, 6.87, 12.64], [-3.43, 1.73, 13.56], [-1.73, 8.67, 15.47], [-3.38, 3.42, 16.54], [0.0, 1.71, 6.74], [-5.15, 6.86, 7.7], [-3.43, 10.31, 9.71], [-5.15, 5.15, 10.69], [-5.15, 3.44, 12.62], [-3.43, 5.14, 13.59], [-5.16, 5.08, 15.47], [-3.46, 6.86, 16.42], [0.0, 5.15, 6.74], [1.73, 6.86, 7.7], [0.0, 3.44, 9.71], [1.72, 5.15, 10.69], [-5.15, 6.88, 12.64], [-3.45, 8.61, 13.58], [1.73, 5.21, 15.57], [-0.01, 0.01, 16.61], [0.0, 8.58, 6.74], [-1.71, 3.43, 7.7], [0.0, 6.87, 9.71], [-1.72, 1.72, 10.69], [1.71, 6.87, 12.63], [-0.01, 1.71, 13.56], [-1.71, 1.71, 15.51], [0.08, 3.42, 16.36], [-3.35, 6.68, 31.66], [2.66, 5.82, 30.52], [-3.36, 6.69, 29.35], [1.79, 4.1, 28.04], [-2.51, 8.4, 26.83], [1.79, 4.1, 25.69], [2.65, 5.82, 24.35], [-3.37, 6.68, 23.31], [2.63, 5.7, 21.97], [-2.59, 8.2, 20.55], [1.74, 4.17, 19.21], [-1.24, 2.74, 18.29], [0.08, 4.96, 31.66], [-0.78, 7.54, 30.52], [0.08, 4.97, 29.35], [-1.65, 5.82, 28.04], [0.93, 6.68, 26.83], [-1.65, 5.82, 25.69], [-0.78, 7.54, 24.35], [0.07, 4.96, 23.3], [-0.87, 7.42, 21.95], [0.87, 6.56, 20.66], [-1.62, 5.73, 19.02], [-4.6, 5.07, 18.09], [-5.07, 3.24, 31.66], [0.94, 2.38, 30.52], [-5.08, 3.25, 29.35], [0.07, 0.66, 28.04], [-4.23, 4.96, 26.83], [0.07, 0.67, 25.69], [0.94, 2.38, 24.35], [-5.08, 3.24, 23.1], [1.0, 2.51, 21.94], [-4.13, 5.11, 20.57], [0.16, 0.64, 19.88], [1.35, 7.06, 18.4], [-1.64, 1.52, 31.66], [-2.5, 4.1, 30.52], [-1.64, 1.53, 29.35], [-3.37, 2.38, 28.04], [-0.79, 3.24, 26.83], [-3.37, 2.38, 25.69], [-2.5, 4.1, 24.35], [-1.64, 1.52, 23.11], [-2.46, 4.21, 21.96], [-0.76, 3.35, 20.61], [-3.46, 2.37, 19.81], [-2.2, 8.45, 18.07]], "relaxed_positions_A": [[-3.43, 5.15, 6.74], [-1.71, 6.86, 7.7], [-3.43, 3.44, 9.71], [-1.72, 5.15, 10.69], [-1.7, 3.44, 12.63], [0.0, 5.16, 13.63], [-1.7, 5.09, 15.61], [-0.12, 6.94, 16.46], [-3.43, 8.58, 6.74], [-5.15, 3.43, 7.7], [-3.43, 6.87, 9.71], [-1.72, 8.59, 10.69], [-1.72, 6.87, 12.64], [-3.41, 1.72, 13.59], [-1.74, 8.65, 15.47], [-3.44, 3.37, 16.61], [0.0, 1.71, 6.74], [-5.15, 6.86, 7.7], [-3.43, 10.31, 9.71], [-5.15, 5.15, 10.69], [-5.15, 3.43, 12.62], [-3.41, 5.14, 13.61], [-5.14, 5.05, 15.47], [-3.46, 6.85, 16.4], [0.0, 5.15, 6.74], [1.73, 6.86, 7.7], [0.0, 3.44, 9.71], [1.72, 5.15, 10.69], [-5.15, 6.86, 12.64], [-3.46, 8.6, 13.6], [1.72, 5.2, 15.6], [0.03, -0.01, 16.63], [0.0, 8.58, 6.74], [-1.71, 3.43, 7.7], [0.0, 6.87, 9.71], [-1.72, 1.72, 10.69], [1.71, 6.87, 12.63], [-0.02, 1.7, 13.59], [-1.7, 1.69, 15.57], [0.13, 3.36, 16.43], [-3.36, 6.71, 31.81], [2.66, 5.85, 30.68], [-3.36, 6.71, 29.51], [1.79, 4.13, 28.2], [-2.51, 8.43, 26.99], [1.79, 4.13, 25.85], [2.65, 5.85, 24.51], [-3.37, 6.71, 23.45], [2.64, 5.73, 22.04], [-2.6, 8.22, 20.59], [1.73, 4.25, 19.25], [-1.26, 2.77, 18.38], [0.08, 4.99, 31.81], [-0.78, 7.57, 30.68], [0.08, 5.0, 29.51], [-1.65, 5.85, 28.2], [0.93, 6.71, 26.99], [-1.65, 5.85, 25.85], [-0.78, 7.57, 24.51], [0.08, 4.99, 23.4], [-0.88, 7.46, 22.04], [0.87, 6.6, 20.7], [-1.64, 5.74, 19.1], [-4.64, 5.11, 18.1], [-5.07, 3.27, 31.81], [0.94, 2.41, 30.68], [-5.08, 3.28, 29.51], [0.07, 0.69, 28.2], [-4.23, 4.99, 26.99], [0.07, 0.69, 25.85], [0.94, 2.41, 24.51], [-5.09, 3.27, 23.3], [1.0, 2.53, 22.01], [-4.13, 5.18, 20.59], [0.16, 0.7, 19.92], [1.36, 7.18, 18.42], [-1.64, 1.55, 31.81], [-2.5, 4.13, 30.68], [-1.64, 1.56, 29.51], [-3.37, 2.41, 28.2], [-0.79, 3.27, 26.99], [-3.37, 2.41, 25.85], [-2.5, 4.13, 24.51], [-1.64, 1.55, 23.24], [-2.49, 4.25, 22.06], [-0.76, 3.41, 20.67], [-3.46, 2.4, 19.93], [-2.16, 8.47, 18.08]], "largest_force_eV_per_A": 0.065}, "notes_on_the_results": {"warnings": ["TaAs has few states at its Fermi level, which its faces, strain or doping can therefore move, and it's calculated without spin–orbit coupling.", "Alone, the slab of TaAs has rearranged, moving an atom of Ta by 2.1 Å. Its bare levels are that slab's, and the work is measured against it.", "The new slab is one more start, and not a search of the face's reconstructions, and the second joined cell is one more placing. A lower joined cell would have a higher work, and could have another line-up and dipole. The comparison with measurements had each search's own bare slabs and joined cell, so it doesn't test a work that is found this way."]}, "run_times": ["structure search with the learned potential PET-MAD and D3 (88 atoms): 92 s on 16 vCPUs (Intel Xeon).", "r²SCAN+rVV10 relaxation of a slab in our DFT code, 3 runs (40 to 88 atoms): 40 to 80 s each on 16 vCPUs (AMD EPYC, Intel Xeon).", "r²SCAN+rVV10 single point of a slab in our DFT code (88 atoms): 244 s on 60 vCPUs (Intel Xeon).", "r²SCAN+rVV10 single point of a slab in our DFT code, 2 runs (40 to 48 atoms): 68 to 78 s each on 16 vCPUs (AMD EPYC, Intel Xeon).", "r²SCAN+rVV10 single point of a slab in our DFT code, 5 runs (40 to 88 atoms): 48 to 938 s each on 16 vCPUs (AMD EPYC, Intel Xeon).", "r²SCAN+rVV10 relaxation of a slab in our DFT code, 2 runs (40 to 88 atoms): 111 to 1,347 s each on 8 vCPUs (Intel Xeon).", "search of a film's placings with the learned potential PET-MAD and D3 (88 atoms): 43 s on 16 vCPUs (AMD EPYC)."]}